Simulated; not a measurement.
{"film": "amorphous In–Ga oxide (In:Ga = 1:2)", "defect": "one added O", "series": "Added O atoms in amorphous In–Ga oxide (In:Ga = 1:2), from site to site", "method": "Plane-wave PAW DFT in our DFT code, at the one k-point (¼, ¼, ¼) and at the film's own fixed lattice. r²SCAN found the structures, with the middle of a smooth cutoff at 330 eV in the searches and then at 540 eV. HSE06, DD-PBE0 and HISS are single points at those structures, at 510 eV. DD-PBE0 has 1/ε∞ = 0.284 of exact exchange, by the film's calculated ε∞, and HISS is a double range-separated hybrid. An even number of electrons was relaxed without spin, and then tested for a lower magnetic state in r²SCAN, but in the hybrids only at a peroxide's saddles with a narrow gap. \"HSE06, relaxed\" is no single point, but has each structure converged again in HSE06. At each charge DFT relaxed starting structures about the site. Where a first round of those gave a form of the wanted sort, with an even number of electrons, a learned potential proposed more. The lowest form of that sort was taken, which needn't be the lowest in the cell. Where hops were searched, it then settled, step by step, into any lower minimum that it reaches with its charge kept, either over less than 0.2 eV or, if that minimum is no hop away, by a way no higher than its lowest hop. The film wasn't annealed about it. At −2 the added O is an oxide ion like the rest, and is taken to be the one that is left over when all O are matched to the perfect film's sites by the least movement. At 0 two O are bonded, as a peroxide. The first starts lay within about 3.5 Å of the chosen O, and were followed wherever they relaxed to. The charge −1, which has one hole within 4.2 Å of the added O, was searched from their forms. A single hole counts as trapped if two atoms have at least 0.45 of its spin in r²SCAN, by Hirshfeld's moments. r²SCAN tends to spread a hole, and to distort the film too little about it. It may find none where a hybrid would, and the hybrids' single points may bind one too weakly. That, or a missed form, would make the correlation energy U too low. So a hole was also relaxed in HSE06 directly, with the metals pushed back from one O near the defect, and the spin set there. It began from r²SCAN's lowest minimum, or from the form with no hole, and r²SCAN's starts may include its result. In \"HSE06, relaxed\", levels and comparisons between sites take the lower of the two forms, unless that hole went over 4.2 Å away. Where it's over 0.1 eV the lower, those comparisons leave out the other methods' values that involve this charge, as a film's means always do. They leave out those values in every method where HSE06's hole didn't stay at the defect, and r²SCAN's lies over 0.2 eV above one that spread or went elsewhere. A formation energy has the Fermi level at the same method's conduction edge, counts O from ½O₂ at rest, and has Kumagai and Oba's correction for a charge's images. A level (q/q′) is the Fermi level at which those charges' lowest forms tie. Unless they say otherwise, levels are counted from the same method's conduction edge in the perfect cell, with its atoms at rest, so a positive one is in the band. The valence edge is that cell's highest filled level, and a level under it means that the holes would rather be in the band. Two charges' forms may lie at different places, and what is calculated from both then includes the energy of that move. The edges are from a 2×2×2 mesh through Γ. Electrons that spread over more than a quarter of the atoms are the band's, and give no value. Atoms' charges and spins, lengths and harmonic wavenumbers are r²SCAN's, the last with all but the defect's own atoms held. A free energy adds the ideal gases, those atoms' modes and an O₂'s spin states, less the chosen O's three modes for each O of the film that those atoms include or replace, and no other change in the film's vibrations or edges. To see whether the glass itself had relaxed, each of r²SCAN's forms was undone and relaxed, which can miss a gain. A form one hop away wasn't, and may include one. It's the end of a hop that was recorded, and others may end lower. In, Ga and Zn count as bonded to O, F or N within 2.65, 2.35 and 2.5 Å, and to Cl within 0.35 more. Two anions are bonded within 2.1 Å, or 2.3 with Cl. A metal's count of O leaves out an added O₂. Its bond to O is broken or made if it passes that length by 0.15 Å on both sides. Coordinates are in Å from the middle of the defect's anions, or from the O that has most of a lone hole, as are a form's distances to the chosen site and to other forms. The film's change leaves out any atom that is added or taken out, with its bonds.", "film's_making": "The film is modelled by 8 cubic, periodic and stoichiometric cells of 180 atoms, with no surface and no hydrogen of their own. A learned potential cooled each from a melt, at 10 K/ps from 1,900 to 700 K, at no pressure. r²SCAN relaxed the cells to zero pressure, though a cube keeps a shear stress of about 1 GPa, and aged them: it put a vacancy (neutral, and +2) or a proton at each O, or a hydride beside each metal atom, relaxed, undid that and relaxed again, and kept any form that was over 0.04 eV lower with no O–O or metal–metal bond. A wider search can still find lower ones. A sputtered or ALD film isn't made so, and its structure may differ.", "known_errors": "At 30 sites of ten such defects in three compositions, r²SCAN's search was repeated with up to twice the starts and other random shakes. Of their 55 forms, 51 kept their energy within 0.05 eV. The other four differed by 0.3 to 0.5 eV (20 to 35% of r²SCAN's mean gap), two each way, so a search can miss a lower form. In cells four times as large, relaxed again in r²SCAN at the lower cutoff and with no new search, 55 formation energies moved by 0.13 eV, and 39 levels by 0.12 (root mean squares; both about 9% of that gap). Those of charged added O, of two holes and of two trapped electrons moved by up to 0.5. At the same structures, 16 r²SCAN levels differed in VASP by 0.04 eV, and 47 formation energies by 0.08 (root mean squares; 3 and 6% of that gap). From each method's conduction edge, 27 two-electron levels of added O, and of N, F or Cl in an O's place, lay on average 0.60 eV higher in r²SCAN than in the RPA with G₀W₀'s edge, and 0.42 higher in HSE06 (20 and 14% of G₀W₀'s gap). DD-PBE0's and HISS's differed from the RPA's by 2 and 4% of it (root mean squares).", "lab_check": "No energy or level of this defect in an amorphous film was compared with a measurement, so those and their trends with composition are unchecked. We found no sound measured energy of a peroxide of In, Ga or Zn. In crystals, the enthalpies of making Li₂O₂, SrO₂ and BaO₂ from their metals' oxides and O₂ were compared with measured ones, at 298 K and with r²SCAN's harmonic modes. HSE06's were too high by 0.29 eV for each added O (a root mean square; 49% of their size), which misses our bar of 0.2 eV, DD-PBE0's by 49%, HISS's by 41% and r²SCAN's by 27%. HSE06's changes between metals were off by 17% of the measured changes, within our bar of 50%. HSE06's gap of amorphous InGaZnO₄ is 21% under measured ones, and DD-PBE0's and HISS's are 8 to 9% over.", "cell": {"atoms": "In24 Ga48 O108", "side_Å": 13.02, "film's_density_g/cm³": 5.82}, "site": "cell 1, site 165, an O that was chosen at random, apart from its cell's others", "cell's_gap_eV": {"r²SCAN": 1.71, "HSE06": 2.76, "DD-PBE0": 3.79, "HISS": 3.72, "HSE06, relaxed": 2.85}, "calculated_static_permittivity_in_the_correction": 12.8, "charges": [{"charge": "0", "starting_structures": "48", "it_is": "a peroxide ion", "bonds": ["O–O at 1.456 Å"], "its_anions": [{"atom": "O", "its_metals_(and_how_many_O_each_has)": "Ga at 1.95 Å (5 O), In at 2.25 Å (6 O)", "Bader_charge_e": -0.69}, {"atom": "O", "its_metals_(and_how_many_O_each_has)": "Ga at 1.97 Å (5 O), In at 2.30 Å (7 O)", "Bader_charge_e": -0.74}], "from_the_chosen_site_Å": 3.62, "film's_change": {"furthest_move": "O by 1.09 Å", "move_over_0.5_Å": "4 O and 1 Ga", "bonds_broken": "3 Ga–O", "bonds_made": "1 In–O and 3 Ga–O"}, "atoms_within_3.5_Å_xyz": "O -0.40 -0.10 0.60; O 0.40 0.10 -0.60; Ga 0.43 -1.56 1.59; Ga -0.28 -0.49 -2.36; In -2.64 0.05 0.40; O -2.00 -0.58 -1.69; O 1.08 2.45 0.76; In 1.54 1.96 -1.35; O 2.14 -1.79 0.72; Ga 2.44 -1.29 -1.10; O 0.83 -0.13 2.91; O -0.25 -3.00 0.39; O 1.02 -1.87 -2.19; Ga 1.61 1.40 2.19; O 0.40 1.14 -3.00; O 3.02 0.42 -1.22; O -2.38 2.11 0.88", "its_own_atoms'_wavenumbers_cm⁻¹": [941, 501, 463, 329, 278, 263], "formation_energy_eV": {"r²SCAN": 0.71, "HSE06": 0.92, "DD-PBE0": 0.92, "HISS": 0.9, "HSE06, relaxed": 0.91}, "to_add_for_a_free_energy_eV": {"against": "0.2 bar of O₂"}}, {"charge": "−1", "starting_structures": "11, of which 7 trapped their charge on other atoms", "its_anions": [{"atom": "O", "its_metals_(and_how_many_O_each_has)": "Ga at 1.93 Å (5 O), Ga at 1.97 Å (6 O)", "Bader_charge_e": -0.89, "spin": 0.68}], "atoms_with_at_least_0.1_of_the_hole's_spin": [{"atom": "O", "its_metals_(and_how_many_O_each_has)": "Ga at 1.93 Å (5 O), Ga at 1.97 Å (6 O)", "Bader_charge_e": -0.89, "spin": 0.68, "is_the_defect's_own_atom": true}, {"atom": "O", "its_metals_(and_how_many_O_each_has)": "Ga at 1.90 Å (6 O), Ga at 2.11 Å (5 O), In at 2.13 Å (6 O)", "Bader_charge_e": -1.21, "spin": 0.21, "from_the_first_Å": 2.39, "is_the_defect's_own_atom": false}], "from_the_chosen_site_Å": 4.81, "film's_change": {"furthest_move": "O by 1.04 Å", "move_over_0.5_Å": "2 O", "bonds_broken": "2 Ga–O", "bonds_made": "1 In–O and 1 Ga–O"}, "atoms_within_3.5_Å_xyz": "O 0.00 0.00 0.00; Ga -1.73 -0.83 -0.19; Ga 0.91 -1.59 0.71; O -0.43 -1.21 2.01; O -2.42 0.71 0.75; In -1.32 2.37 0.24; O -0.60 -2.66 -0.28; O -1.98 -0.41 -2.04; O 2.54 -0.68 1.27; O -0.62 2.22 -1.81; O 1.99 -2.27 -0.73; O 2.84 0.37 -1.46; Ga -0.90 0.77 -3.02; O 0.55 3.10 0.84", "formation_energy_eV": {"r²SCAN": 0.03, "HSE06": 0.26, "DD-PBE0": -0.18, "HISS": -0.19}, "of_which_the_images'_correction_in_r²SCAN_eV": 0.09, "the_hole_as_it_relaxed_in_HSE06_directly,_with_that_method's_lengths_and_spins": {"its_anions": [{"atom": "O", "its_metals_(and_how_many_O_each_has)": "Ga at 1.95 Å (5 O), Ga at 2.00 Å (6 O)", "spin": 0.85}], "atoms_with_at_least_0.1_of_the_hole's_spin": [{"atom": "O", "its_metals_(and_how_many_O_each_has)": "Ga at 1.95 Å (5 O), Ga at 2.00 Å (6 O)", "spin": 0.85, "is_the_defect's_own_atom": true}], "from_the_chosen_site_Å": 4.82, "from_the_other_charges'_forms_Å": {"0": 5.2, "−2": 0.3}, "film's_change": {"furthest_move": "O by 1.10 Å", "move_over_0.5_Å": "3 O", "bonds_broken": "1 In–O and 3 Ga–O", "bonds_made": "1 In–O and 2 Ga–O"}, "formation_energy_eV": {"HSE06, relaxed": 0.19}}}, {"charge": "−2", "starting_structures": "48", "it_is": "an oxide ion", "its_anions": [{"atom": "O", "its_metals_(and_how_many_O_each_has)": "Ga at 1.85 Å (5 O), Ga at 1.90 Å (5 O), In at 2.36 Å (6 O)", "Bader_charge_e": -1.32}], "from_the_chosen_site_Å": 4.5, "film's_change": {"furthest_move": "O by 1.13 Å", "move_over_0.5_Å": "2 O and 1 Ga", "bonds_broken": "3 Ga–O", "bonds_made": "1 In–O and 1 Ga–O"}, "atoms_within_3.5_Å_xyz": "O 0.00 0.00 0.00; Ga 0.95 -1.35 0.84; Ga -1.64 -0.97 0.00; In -1.07 2.04 0.50; O -2.37 0.53 1.03; O -1.94 -0.55 -1.83; O -0.57 2.17 -1.60; O -0.15 -1.48 2.34; O -0.52 -2.76 -0.04; Ga -0.75 0.63 -2.68; O 2.06 -2.30 -0.44; O 2.65 -0.80 1.57; O 0.73 2.94 1.13; O 3.05 0.21 -1.17", "its_own_atoms'_wavenumbers_cm⁻¹": [586, 493, 303], "formation_energy_eV": {"r²SCAN": -1.35, "HSE06": -1.44, "DD-PBE0": -2.32, "HISS": -2.33, "HSE06, relaxed": -1.51}, "of_which_the_images'_correction_in_r²SCAN_eV": 0.35, "to_add_for_a_free_energy_eV": {"against": "0.2 bar of O₂", "100 °C": 0.39}}], "between_the_charges'_forms_in_r²SCAN_Å": {"0 and −1": 5.3, "0 and −2": 4.9, "−1 and −2": 0.4}, "levels_from_the_conduction_edge_eV": {"(0/−2)": {"r²SCAN": -1.03, "HSE06": -1.18, "DD-PBE0": -1.62, "HISS": -1.61, "HSE06, relaxed": -1.21}, "(0/−1)": {"r²SCAN": -0.69, "HSE06": -0.66, "DD-PBE0": -1.1, "HISS": -1.09, "HSE06, relaxed": -0.72}, "(−1/−2)": {"r²SCAN": -1.38, "HSE06": -1.7, "DD-PBE0": -2.14, "HISS": -2.14, "HSE06, relaxed": -1.7}}, "those_levels_over_the_valence_edge_eV": {"(0/−2)": {"r²SCAN": 0.68, "HSE06": 1.59, "DD-PBE0": 2.17, "HISS": 2.11, "HSE06, relaxed": 1.65}, "(0/−1)": {"r²SCAN": 1.03, "HSE06": 2.11, "DD-PBE0": 2.69, "HISS": 2.63, "HSE06, relaxed": 2.13}, "(−1/−2)": {"r²SCAN": 0.34, "HSE06": 1.07, "DD-PBE0": 1.66, "HISS": 1.58, "HSE06, relaxed": 1.16}}, "correlation_energy_U,_the_second_electron's_level_less_the_first's_eV": {"r²SCAN": -0.69, "HSE06": -1.04, "DD-PBE0": -1.03, "HISS": -1.05, "HSE06, relaxed": -0.97}, "stablest_of_these_charges_at_the_conduction_edge,_before_any_hop": {"r²SCAN": "−2", "HSE06": "−2", "DD-PBE0": "−2", "HISS": "−2", "HSE06, relaxed": "−2"}, "those_methods_agree_on_it": true, "notes": ["At charge 0, this is the form into which it settled while its hops were searched, 0.12 eV under the first search's lowest in r²SCAN.", "At charge −1, relaxing in HSE06 led to another structure, with a move of 0.6 Å, so that has no value.", "At charge −1, the film doesn't go back once the defect is undone, but in r²SCAN stays 0.12 eV over where it began.", "At charge −2, the film doesn't go back once the defect is undone, but in r²SCAN stays 0.12 eV over where it began.", "At charge −1, r²SCAN's search also reached a form that is 0.10 eV lower, but isn't counted, as it traps its charge on other atoms."], "note_on_the_runs": "A run of rough relaxations has up to four, with the time of all and the steps of the longest.", "run_times": ["rough r²SCAN relaxations of a search, in our DFT code, 43 runs (180 to 181 atoms): 138 to 1,279 s each on 4 vCPUs (AMD EPYC, Intel Xeon).", "relaxations with a learned potential, and not DFT, 2 runs (181 atoms): 8 s each on one shared H100.", "r²SCAN relaxation and single point, in our DFT code, 7 runs (180 to 181 atoms): 198 to 745 s each on 8 vCPUs (AMD EPYC, Intel Xeon).", "single points in HSE06, DD-PBE0, HISS, with the search for lower states, in our DFT code, 4 runs (181 atoms): 41 to 114 s each on one H100.", "HSE06 relaxation and single point, in our DFT code, 5 runs (181 atoms): 21 to 62 s each on one H100.", "r²SCAN force constants by finite differences, in our DFT code, 4 runs (180 to 181 atoms): 208 to 1,353 s each on 8 vCPUs (AMD EPYC, Intel Xeon).", "the molecule O₂ in each method, in our DFT code (2 atoms): 44 s on one H200.", "rough r²SCAN relaxations of a search, in our DFT code (180 atoms): 9 s on one H200.", "r²SCAN relaxation and single point, in our DFT code (180 atoms): 16 s on one H200.", "single points in HSE06, DD-PBE0, HISS, with the search for lower states, in our DFT code (180 atoms): 53 s on one H200.", "HSE06 relaxation and single point, in our DFT code (180 atoms): 28 s on one H200.", "single points in r²SCAN, HSE06, DD-PBE0, HISS, with the search for lower states, in our DFT code (180 atoms): 131 s on one H200.", "single points in HSE06, with the search for lower states, in our DFT code (180 atoms): 37 s on one H200."]}